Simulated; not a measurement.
{"formula": "SrCu2(TeO3)2Cl2", "space_group": "P2_1", "property": "lattice thermal conductivity", "of": {"temperature_K": 600}, "method": {"name": "the phonons' Boltzmann equation with three-phonon, four-phonon and isotope scattering but none by spins, and wave-like tunnelling between branches, on forces from r²SCAN", "program": "The DFT code, phono3py 4.13 and FourPhonon 1.3, with our own scripts for the force constants", "known_error": "In our test of r²SCAN near 300 K on 7 crystals with such strongly damped phonons, it was typically a factor of 1.4 from the measured value, and mostly too low. None of those was a metal or a magnet, or held hydrogen."}, "notes": ["The crystal is taken as perfectly ordered, and any mixing of its elements on one kind of site, as in a solid solution, would usually lower the conductivity, and greatly if their masses differ widely.", "The conductivity is a mean over directions, for the perfect lattice as it is at 0 K, whether or not that survives to this temperature.", "The force constants were fitted to the forces in 142 randomly displaced supercells, with Born charges found by perturbation theory with PBEsol+U, on the crystal as relaxed in that, with a U of 7 eV on Cu.", "The forces are those of the ferrimagnetic state that was calculated, at 0 K. Heat that the spins carry is left out, and so is their scattering of phonons. That scattering would lower the lattice's part, above all where the spins are disordered. In our test at 300 K, MnF₂, MnO and MnTe, and NiO and Fe₂O₃ with a U, came out at 0.7 to 1.4 times their measured conductivities, but Cr₂O₃ at 3.4 times.", "The strongest bonds set the cubic forces' share, which says little of a loosely held atom.", "The carriers' medians are weighted by the heat that each mode carries, and that of the free path needn't be the product of the other two. These medians follow whichever modes still carry the heat, so more scattering can raise them.", "Branches are counted from the lowest at each wavevector.", "The phonons' mesh has 245 wavevectors, and a listed mode's share of the heat is that of all its equivalent wavevectors together. The modes nearest Γ also stand for the longer waves that the mesh misses, so their shares, and those of the lowest frequencies, depend on the mesh.", "Tunnelling between branches is in the conductivity, and is left out of the shares of the heat and of the medians.", "An element's sites are numbered in the order in which the structure lists them.", "The heat capacity and the diffusivity too are the vibrations' alone.", "Wavevectors q are in the reciprocal axes of the conventional cell.", "The values leave out spin–orbit coupling.", "The remaining notes are on the crystal's structure and ground state.", "r²SCAN can choose the wrong magnetic order, or give one to a crystal that really has none."], "caution": "Some of these results are doubtful; see the notes after them.", "structure": {"cell": {"a": 7.229, "b": 7.299, "c": 8.277, "beta": 96.81}, "sites": [["Sr", "2a", 0.1265, 0, 0.0619], ["Cu", "2a", 0.318, 0.9882, 0.5854], ["Cu", "2a", 0.3599, 0.5068, 0.086], ["Te", "2a", 0.131, 0.6389, 0.3847], ["Te", "2a", 0.3526, 0.3648, 0.7673], ["Cl", "2a", 0.0988, 0.7536, 0.767], ["Cl", "2a", 0.45, 0.2697, 0.3783], ["O", "2a", 0.1286, 0.1738, 0.6246], ["O", "2a", 0.1429, 0.6243, 0.1581], ["O", "2a", 0.1916, 0.8893, 0.3867], ["O", "2a", 0.2014, 0.3394, 0.9405], ["O", "2a", 0.4596, 0.1253, 0.7586], ["O", "2a", 0.4621, 0.943, 0.0631]], "relaxed_in": "r²SCAN", "starting_structure": "a calculated one from the Materials Project"}, "values": {"conductivity_W_per_m_K": 0.95, "conductivity_by_axis_W_per_m_K": {"a": 0.97, "b": 0.9, "c": 0.97}, "principal_conductivities_W_per_m_K": [0.9, 0.9, 1.1], "isotopically_pure_conductivity_W_per_m_K": 0.95, "conductivity_in_100_nm_grains_W_per_m_K": 0.87, "conductivity_by_axis_within_one_100_nm_grain_W_per_m_K": {"a": 0.88, "b": 0.82, "c": 0.88}, "frequency_below_which_heat_is_carried_in_100_nm_grains_cm-1": {"50%": 38, "90%": 129}, "percent_of_heat_by_the_lowest_three_branches_in_100_nm_grains": 77, "lattice_thermal_diffusivity_mm2_per_s": 0.41, "isochoric_heat_capacity_MJ_per_m3_K": 2.34, "heat_carriers": {"median_free_path_nm": 11, "median_speed_km_per_s": 2.1, "median_lifetime_ps": 5.0, "percent_of_heat_capacity_that_carries_half_the_heat": 0.45}, "frequency_below_which_heat_is_carried_cm-1": {"50%": 37, "90%": 111}, "percent_of_heat_by_frequency_cm-1": {"0 to 25": 28, "25 to 50": 49, "50 to 75": 9, "75 to 100": 4, "100 to 125": 2, "125 to 150": 2, "150 to 175": 1, "175 to 200": 1, "200 to 225": 1, "over 225": 4}, "percent_of_heat_by_branch": {"1": 30, "2": 28, "3": 22, "4": 2, "5": 1, "6": 1, "7 to 78": 15}, "modes_that_carry_the_most_heat": [{"branch": 3, "at": "q = (1/7, 0, 0)", "equivalent_wavevectors": 2, "frequency_cm-1": 30, "speed_km_per_s": 4.2, "lifetime_ps": 8.8, "percent_of_heat": 3.6}, {"branch": 3, "at": "q = (1/7, 1/7, 0)", "equivalent_wavevectors": 4, "frequency_cm-1": 37, "speed_km_per_s": 3.7, "lifetime_ps": 5.5, "percent_of_heat": 3.0}, {"branch": 1, "at": "q = (0, 0, 1/5)", "equivalent_wavevectors": 2, "frequency_cm-1": 17, "speed_km_per_s": 2.0, "lifetime_ps": 22, "percent_of_heat": 2.8}, {"branch": 3, "at": "q = (0, 1/7, 0)", "equivalent_wavevectors": 2, "frequency_cm-1": 24, "speed_km_per_s": 3.5, "lifetime_ps": 9.8, "percent_of_heat": 2.7}, {"branch": 2, "at": "q = (0, 1/7, 0)", "equivalent_wavevectors": 2, "frequency_cm-1": 19, "speed_km_per_s": 2.8, "lifetime_ps": 14, "percent_of_heat": 2.4}, {"branch": 3, "at": "q = (0, 0, 1/5)", "equivalent_wavevectors": 2, "frequency_cm-1": 32, "speed_km_per_s": 3.7, "lifetime_ps": 5.9, "percent_of_heat": 2.4}, {"branch": 2, "at": "q = (1/7, 1/7, 0)", "equivalent_wavevectors": 4, "frequency_cm-1": 23, "speed_km_per_s": 2.5, "lifetime_ps": 9.1, "percent_of_heat": 2.3}, {"branch": 2, "at": "q = (0, 1/7, 1/5)", "equivalent_wavevectors": 4, "frequency_cm-1": 22, "speed_km_per_s": 2.0, "lifetime_ps": 12, "percent_of_heat": 2.2}], "heat_capacity_weighted_anharmonic_linewidth_percent_of_frequency": 5.4, "cubic_forces_at_classical_thermal_displacements_percent_of_harmonic": 25, "four_phonon_percent_of_heat_carrying_phonons_scattering": 14, "tunnelling_percent_of_conductivity": 40}, "ground_state": {"method": "r²SCAN", "program": "dft", "energy_above_hull_meV_per_atom": 0, "magnetic_order": "ferrimagnetic"}, "notes_on_the_results": {"notes": ["The direction of the lowest principal value lies 40° from a.", "The conductivity would be 10% higher without four-phonon scattering, and unchanged in the relaxation-time approximation.", "Our own correction for the longest sound waves, which phono3py's mesh samples poorly, gives 11% of the conductivity.", "The grains' walls are taken to scatter every phonon. The conductivity in grains includes 0.38 W/(m K) of tunnelling, which was calculated again with the walls' scattering added to the modes' widths. The values by axis within one grain include tunnelling.", "Tunnelling isn't calculated again for the mean values without four-phonon scattering and with one isotope of each element, but is held at 0.38 W/(m K).", "By the fitted force constants, the lowest optical mode at Γ is 58 cm⁻¹, with 34% of its kinetic energy on Cu (17% on Cu1 and 17% on Cu2), 28% on Sr and 23% on Te (12% on Te2 and 11% on Te1); and the lowest mode of the waves that double the cell, at q = (0, 0, 1/2), is 37 cm⁻¹, moving the atoms mostly along a, with 46% of its kinetic energy on Te (32% on Te2 and 14% on Te1), 21% on Sr, 15% on Cu (13% on Cu2) and 14% on O. Under 40 cm⁻¹ the fit can be off by tens of cm⁻¹, and can hide a weak instability. A mode can be low because its atoms are heavy, so these shares needn't show which atom is held most loosely.", "At 600 K its phonons are strongly damped. Heat then also shifts their frequencies, which is left out, and can change the value by a third or more.", "A separate calculation of its harmonic spectrum, by frozen waves, found no imaginary mode at its own wavevectors.", "The remaining notes are on the crystal's structure and ground state.", "Its opposed Cu moments are equal, as in an antiferromagnet, and it counts as ferrimagnetic only because no symmetry relates their sites.", "Without a U, the gap in r²SCAN of a compound with moments on an open d shell can be several times too narrow."]}, "run_times": {"this_property": ["Drawing of randomly displaced supercells: 3 s on 4 vCPUs (AMD EPYC).", "r²SCAN single point, 146 runs (spin-polarised): from 21 s (78 atoms, 6 k-points) to 3.9 min (130 atoms, 9 k-points) on 16 vCPUs, summing to 2.7 h.", "PBEsol+U single point, 2 runs (26 atoms, 24 k-points, spin-polarised): 73 to 74 s each on 4 vCPUs (Intel Xeon).", "PBEsol+U single point (26 atoms, 96 k-points, spin-polarised): 36 s on 16 vCPUs (AMD EPYC).", "PBEsol+U search for the lowest filling of the orbitals (26 atoms, 8 k-points, spin-polarised, light settings): 60 s on 4 vCPUs (Intel Xeon).", "PBEsol+U relaxation (26 atoms, 24 k-points, spin-polarised, 7 steps): 30 s on 16 vCPUs (Intel Xeon).", "PBEsol+U single point with band energies, 2 runs (26 atoms, 96 k-points, spin-polarised): 96 s (bands at 26 k-points) and 1.8 min (bands at 76 k-points) on 16 vCPUs (Intel Xeon).", "PBEsol+U DFPT permittivity and Born charges with their ground state (26 atoms, 54 k-points, further k-points of its own for the field's response, spin-polarised): 6.0 min on 16 vCPUs (Intel Xeon).", "phono3py and FourPhonon, phonon Boltzmann transport with three-phonon scattering and randomly sampled four-phonon processes, after a fit of force constants to given forces (26 atoms, 245 three-phonon q-points): 19 min on 16 vCPUs (Intel Xeon).", "Together these used 52 vCPU-hours."]}}